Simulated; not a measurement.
{"material": "amorphous SiO₂/largely crystalline HfO₂ with an oxide layer of 75% Ac and 25% Pb", "family": "dipole layers between amorphous silica and largely crystalline hafnia", "design": {"dopant": "Pb", "codopant": "Ac", "share": 75}, "added_cations_1e14_per_cm2": {"Ac": 5.44, "Pb": 1.81}, "method": "Learned potentials made this structure. NEP89 quenched the two films, and PET-MAD relaxed them, and then, with every mass set to 25 u, melted the middle of the stack at 5000 K, held it at 3200 K for 4.5 ps, cooled it to 1400 K in 9 ps and then to 100 K, and relaxed it. r²SCAN at 500 eV (PAW, Γ point, dipole correction) then relaxed it for up to 12 steps, towards 0.12 eV/Å. Atoms tagged 0 stayed where the potentials put them, and those tagged 2 moved as one body. The undoped stacks' and crystalline oxides' values were calculated beforehand in the DFT code, with the same PAW files. A threshold shift is the vacuum step of a blank, which is the same stack with a layer of HfO₂, less this stack's.", "check_against_measurements": "This method missed its check: for six elements, differences between mean shifts were 0.32 V off, where 0.25 was allowed and predicting no change gives 0.44. That supports a large change's direction, and not its size. The other quantities are unchecked. No measured shift was compared for Ac. No measured shift was compared for Pb.", "limits": "There is no silicon channel, gate metal or fixed charge, and the layer was put at the interface by hand. The potentials have no explicit long-range electrostatics. PET-MAD's energies favour large dipoles more than r²SCAN's do, so it probably exaggerates differences between layers. The slab's free faces can set its gap. The melt's height is fixed by an assumed volume for each oxide, which the added thickness mostly repeats.", "note": "This is one small glass. Its step scatters from glass to glass by 0.6 to 1.2 V, depending on the layer, so only the mean of many is a prediction. A state's shares are as the DFT code divides it among the atoms, and another division would give other shares.", "zero_of_the_shifts": "The blank only adds HfO₂ to HfO₂, which should shift nothing, yet its vacuum step lies 0.26 ± 0.05 V from that of the stack with no layer, for an unknown cause. So the zero of these shifts is unsure by about that much, and those from the blank were mostly more negative than the measured ones.", "threshold_shift_of_all_cells_V": {"mean": -0.815, "standard_error": 0.072, "cells": 127, "mean_from_the_stack_with_no_layer": -0.549}, "r2SCAN": {"vacuum_step_hafnia_less_silica_eV": -0.841, "slab_gap_eV": 3.796, "highest_filled_state_shares": {"O": 0.79, "Si": 0.01, "Hf": 0.01, "Ac": 0.03, "Pb": 0.15}, "lowest_empty_state_shares": {"O": 0.38, "Si": 0.01, "Hf": 0.08, "Ac": 0.1, "Pb": 0.43}, "threshold_shift_V": -0.803, "largest_force_left_eV_per_angstrom": 0.03, "dopants": {"Ac": {"effective_coordination_number": 5.96, "oxygen_bond_angstrom": 2.547, "share_of_its_oxygens_on_Si": 0.4, "share_of_its_oxygens_on_Hf": 0.52}, "Pb": {"effective_coordination_number": 2.59, "oxygen_bond_angstrom": 2.261, "share_of_its_oxygens_on_Si": 0.33, "share_of_its_oxygens_on_Hf": 0.33}}, "Si_O_Si_bridges": 42, "oxygens_on_one_Si": 11, "O_O_bonds": 0}, "structure_from_the_learned_potentials": {"cell_angstrom": [10.5, 10.5, 30.0], "elements": "O Si Si O O Si Si O O Si O O Si O O O O O Si O O O O O O O O O Si O O Si O O O Si Si O O O Si O O O Si O O Si O O Si Si Si O Si O O O O Si O O Si Si Si O Si Si O O O O O O Hf O Hf Hf O O O O Hf Hf O Hf O O O O O O Hf Hf O O Hf Hf O O Hf O O Hf Hf O O O O Hf Hf O O Hf O O Hf O O O O O Hf O O Hf O Hf O Hf O O O O Hf O O O Hf O O O O Hf O Ac O O O O Pb Ac Ac Ac O Ac O O O O Pb O Ac", "tags": "0111010000010110100011110101010100000000111101111010001110010101110110011122112221212211122212112211221222211112112111221212121112222212112211211111111111111111111", "positions_angstrom": [[0.079, 10.281, 7.78], [3.158, 6.776, 13.74], [7.168, 5.848, 10.913], [0.9, 3.773, 9.983], [1.404, 2.57, 7.576], [6.93, 3.564, 9.163], [5.028, 10.358, 7.144], [2.867, 2.865, 5.466], [10.083, 4.404, 7.8], [9.795, 4.608, 6.188], [2.537, 8.238, 8.549], [7.618, 4.748, 11.97], [1.362, 2.436, 5.955], [9.498, 5.924, 14.529], [6.747, 9.257, 10.809], [9.0, 10.304, 5.621], [8.203, 7.092, 10.832], [5.268, 10.115, 8.724], [1.043, 3.939, 8.376], [8.203, 4.44, 5.837], [8.384, 3.098, 9.701], [9.275, 8.544, 15.134], [7.474, 1.573, 11.681], [8.857, 9.14, 9.391], [4.459, 1.349, 6.841], [7.057, 6.913, 15.015], [0.972, 0.906, 5.564], [4.974, 0.551, 11.178], [0.024, 10.211, 6.143], [0.49, 4.987, 12.396], [4.045, 9.175, 6.612], [5.833, 1.942, 11.451], [6.815, 3.069, 7.62], [0.403, 8.743, 5.622], [2.076, 5.134, 7.981], [9.358, 0.05, 8.832], [3.682, 5.298, 8.203], [0.218, 3.483, 5.428], [10.279, 6.094, 5.739], [7.656, 1.917, 5.502], [4.268, 6.851, 10.918], [8.765, 6.83, 16.979], [5.727, 6.431, 11.479], [1.955, 2.702, 12.164], [0.621, 7.326, 6.362], [3.874, 5.734, 9.775], [5.276, 2.726, 12.73], [5.319, 9.709, 10.29], [4.32, 8.44, 10.496], [2.228, 7.192, 6.151], [8.639, 7.086, 15.392], [4.264, 2.882, 6.312], [7.805, 0.562, 6.366], [8.265, 0.832, 7.911], [8.804, 2.107, 10.873], [5.806, 2.787, 10.052], [6.863, 5.17, 9.427], [6.435, 10.212, 6.362], [4.238, 3.925, 7.57], [0.478, 5.412, 13.994], [4.31, 6.599, 7.45], [0.754, 8.551, 10.518], [3.308, 7.849, 7.16], [0.734, 3.573, 11.612], [1.035, 8.19, 9.062], [9.727, 0.96, 10.117], [7.058, 3.302, 6.05], [8.279, 8.72, 10.891], [1.077, 4.163, 14.799], [5.545, 3.432, 5.433], [0.199, 7.421, 7.946], [3.634, 8.167, 14.418], [1.829, 7.125, 20.641], [7.376, 5.588, 19.307], [4.227, 3.69, 23.046], [0.345, 3.693, 24.521], [5.823, 9.137, 20.396], [3.241, 7.011, 19.029], [5.642, 5.445, 22.563], [3.113, 5.44, 22.758], [2.787, 0.189, 24.569], [7.755, 2.648, 15.268], [6.891, 1.939, 24.147], [0.698, 5.41, 20.479], [8.364, 5.441, 22.759], [6.892, 8.939, 24.147], [1.783, 3.623, 20.735], [1.83, 0.248, 20.426], [7.346, 8.368, 19.314], [8.036, 7.189, 24.57], [5.596, 3.693, 24.518], [5.64, 1.943, 22.561], [3.199, 3.65, 19.289], [1.642, 8.938, 24.148], [4.85, 9.345, 18.668], [9.731, 3.665, 20.975], [1.642, 5.439, 24.149], [4.228, 7.191, 23.048], [6.707, 0.119, 16.33], [9.746, 7.118, 20.859], [1.641, 1.94, 24.147], [0.346, 0.193, 24.52], [10.129, 0.394, 16.511], [9.479, 3.69, 23.047], [9.478, 7.192, 23.047], [0.345, 7.195, 24.523], [0.391, 1.944, 22.563], [7.214, 2.46, 18.37], [9.842, 0.166, 20.811], [8.828, 7.05, 18.951], [5.781, 5.303, 20.459], [3.114, 8.939, 22.759], [2.234, 8.87, 18.903], [8.48, 3.778, 19.398], [8.037, 0.189, 24.569], [2.069, 5.325, 18.853], [6.424, 2.069, 16.552], [4.455, 3.668, 20.918], [2.786, 7.187, 24.571], [3.113, 1.942, 22.758], [6.994, 0.328, 20.314], [8.363, 8.941, 22.758], [3.241, 0.213, 18.825], [2.788, 3.689, 24.572], [1.98, 2.072, 18.668], [9.477, 0.191, 23.045], [4.483, 0.235, 20.881], [5.816, 1.902, 20.423], [3.008, 0.034, 16.827], [4.227, 0.191, 23.046], [5.595, 0.194, 24.519], [0.393, 5.445, 22.564], [8.364, 1.941, 22.757], [5.595, 7.194, 24.522], [0.763, 8.938, 20.408], [0.392, 8.944, 22.563], [4.556, 5.243, 18.901], [3.43, 7.368, 17.114], [6.892, 5.439, 24.148], [5.642, 8.943, 22.564], [4.785, 7.214, 20.676], [6.981, 3.567, 20.753], [8.038, 3.689, 24.571], [0.609, 1.867, 20.448], [9.858, 2.686, 11.944], [8.922, 0.188, 14.208], [5.02, 3.126, 15.711], [4.002, 5.434, 14.136], [9.814, 2.211, 18.851], [1.539, 6.683, 14.172], [1.463, 10.451, 11.902], [6.648, 4.559, 14.055], [3.178, 3.14, 14.192], [1.353, 9.013, 16.044], [4.543, 1.999, 18.828], [8.559, 0.02, 18.451], [8.98, 9.417, 12.14], [10.126, 8.668, 18.726], [9.886, 5.221, 18.929], [0.804, 10.412, 13.957], [0.519, 2.392, 16.876], [3.172, 6.812, 12.096], [5.236, 8.491, 16.221]]}, "structure_after_r2SCAN": {"cell_angstrom": [10.5, 10.5, 30.0], "elements": "O Si Si O O Si Si O O Si O O Si O O O O O Si O O O O O O O O O Si O O Si O O O Si Si O O O Si O O O Si O O Si O O Si Si Si O Si O O O O Si O O Si Si Si O Si Si O O O O O O Hf O Hf Hf O O O O Hf Hf O Hf O O O O O O Hf Hf O O Hf Hf O O Hf O O Hf Hf O O O O Hf Hf O O Hf O O Hf O O O O O Hf O O Hf O Hf O Hf O O O O Hf O O O Hf O O O O Hf O Ac O O O O Pb Ac Ac Ac O Ac O O O O Pb O Ac", "tags": "0111010000010110100011110101010100000000111101111010001110010101110110011122112221212211122212112211221222211112112111221212121112222212112211211111111111111111111", "positions_angstrom": [[0.079, 10.281, 7.78], [3.374, 6.46, 13.653], [7.236, 5.75, 10.897], [0.985, 3.648, 9.944], [1.404, 2.57, 7.576], [6.981, 3.491, 9.173], [5.028, 10.358, 7.144], [2.867, 2.865, 5.466], [10.083, 4.404, 7.8], [9.795, 4.608, 6.188], [2.537, 8.238, 8.549], [7.647, 4.618, 11.927], [1.362, 2.436, 5.955], [9.728, 5.607, 14.208], [6.786, 9.037, 10.646], [9.0, 10.304, 5.621], [8.322, 6.945, 10.728], [5.268, 10.115, 8.724], [1.043, 3.939, 8.376], [8.203, 4.44, 5.837], [8.451, 3.043, 9.679], [9.648, 8.2, 15.034], [7.59, 1.448, 11.616], [8.919, 9.107, 9.358], [4.459, 1.349, 6.841], [7.393, 6.621, 14.867], [0.972, 0.906, 5.564], [5.1, 0.394, 11.204], [0.024, 10.211, 6.143], [0.919, 4.754, 12.303], [4.045, 9.175, 6.612], [5.964, 1.789, 11.408], [6.815, 3.069, 7.62], [0.403, 8.743, 5.622], [2.076, 5.134, 7.981], [9.358, 0.05, 8.832], [3.682, 5.298, 8.203], [0.218, 3.483, 5.428], [10.279, 6.094, 5.739], [7.656, 1.917, 5.502], [4.353, 6.76, 10.889], [9.236, 6.249, 16.689], [5.829, 6.419, 11.422], [2.072, 2.311, 12.005], [0.621, 7.326, 6.362], [3.943, 5.653, 9.754], [5.433, 2.548, 12.698], [5.368, 9.586, 10.25], [4.326, 8.354, 10.468], [2.228, 7.192, 6.151], [8.987, 6.74, 15.17], [4.264, 2.882, 6.312], [7.805, 0.562, 6.366], [8.265, 0.832, 7.911], [8.9, 2.065, 10.859], [5.879, 2.641, 10.019], [6.883, 5.087, 9.414], [6.435, 10.212, 6.362], [4.238, 3.925, 7.57], [0.736, 5.085, 13.897], [4.31, 6.599, 7.45], [0.78, 8.424, 10.568], [3.308, 7.849, 7.16], [0.921, 3.322, 11.546], [1.052, 8.103, 9.103], [9.805, 0.93, 10.093], [7.058, 3.302, 6.05], [8.329, 8.571, 10.818], [1.221, 3.801, 14.705], [5.545, 3.432, 5.433], [0.199, 7.421, 7.946], [3.826, 7.889, 14.246], [2.47, 6.447, 20.297], [8.01, 4.917, 19.033], [4.9, 2.991, 22.721], [1.018, 2.994, 24.195], [6.455, 8.43, 20.107], [3.891, 6.366, 18.664], [6.315, 4.746, 22.238], [3.786, 4.741, 22.433], [3.46, -0.51, 24.244], [7.972, 2.303, 15.278], [7.564, 1.24, 23.821], [1.357, 4.733, 20.132], [9.037, 4.741, 22.433], [7.564, 8.239, 23.822], [2.439, 2.948, 20.402], [2.455, -0.466, 20.18], [7.969, 7.688, 19.061], [8.709, 6.489, 24.245], [6.269, 2.994, 24.193], [6.313, 1.244, 22.236], [3.837, 2.977, 18.938], [2.315, 8.238, 23.823], [5.378, 8.504, 18.435], [10.399, 3.001, 20.671], [2.314, 4.74, 23.824], [4.901, 6.491, 22.722], [7.194, -0.311, 16.121], [10.402, 6.449, 20.544], [2.314, 1.24, 23.821], [1.019, -0.506, 24.195], [10.692, -0.061, 16.321], [10.152, 2.991, 22.721], [10.151, 6.492, 22.722], [1.018, 6.495, 24.197], [1.064, 1.245, 22.238], [7.77, 1.784, 18.246], [10.474, -0.511, 20.5], [9.435, 6.386, 18.631], [6.404, 4.624, 20.142], [3.787, 8.24, 22.433], [2.786, 8.204, 18.566], [9.106, 3.125, 19.146], [8.71, -0.51, 24.244], [2.711, 4.636, 18.515], [6.662, 1.558, 16.513], [5.099, 2.958, 20.57], [3.459, 6.488, 24.246], [3.786, 1.242, 22.432], [7.609, -0.373, 20.058], [9.036, 8.241, 22.433], [3.86, -0.507, 18.602], [3.46, 2.99, 24.247], [2.629, 1.34, 18.423], [10.15, -0.508, 22.72], [5.115, -0.43, 20.541], [6.5, 1.249, 20.085], [3.716, -0.638, 16.605], [4.9, -0.508, 22.72], [6.268, -0.505, 24.194], [1.066, 4.745, 22.239], [9.037, 1.242, 22.431], [6.268, 6.494, 24.197], [1.354, 8.238, 20.072], [1.065, 8.244, 22.237], [5.206, 4.562, 18.576], [3.996, 6.65, 16.783], [7.565, 4.74, 23.823], [6.315, 8.244, 22.238], [5.43, 6.505, 20.425], [7.639, 2.919, 20.532], [8.71, 2.99, 24.246], [1.259, 1.177, 20.138], [9.954, 2.637, 11.929], [9.301, -0.067, 14.138], [5.197, 2.615, 15.704], [4.249, 5.136, 13.982], [10.438, 1.582, 18.576], [1.793, 6.333, 14.197], [1.997, 10.22, 11.801], [6.871, 4.229, 14.11], [3.394, 2.831, 14.083], [1.78, 8.516, 15.829], [5.224, 1.301, 18.443], [9.114, -0.606, 18.143], [8.936, 9.239, 12.115], [10.712, 8.012, 18.382], [10.513, 4.562, 18.605], [1.241, 10.155, 13.774], [1.14, 1.857, 16.668], [3.246, 6.605, 12.032], [5.601, 8.164, 15.898]]}, "run_times": ["melt and quench of 2 cells with the learned potential PET-MAD, 64 runs (163 atoms): 2,033 to 6,212 s each on 4 vCPUs (AMD EPYC, Intel Xeon).", "r²SCAN relaxation, 128 runs (163 atoms): 341 to 1,994 s each on 16 vCPUs (AMD EPYC, Intel Xeon).", "HSE06 single point, 4 runs (163 atoms): 802 to 1,280 s each on 16 vCPUs (AMD EPYC, Intel Xeon)."]}